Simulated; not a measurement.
{"formula": "LaCu4AsP2", "space_group": "P4/nmm", "property": "plasma frequency and Fermi velocity", "method": {"name": "r²SCAN", "program": "The DFT code and BoltzTraP2 26.3.1", "known_error": "In our tests on 28 metals, its plasma frequencies missed the measured ones by 13% in the median and were mostly too high, most of all in the magnets Fe and FeSn, at 1.7 and 2.6 times the measured."}, "notes": ["BoltzTraP2 interpolated the bands from 3536 irreducible k-points. The sums over the Fermi surface are at 300 K, without spin–orbit coupling. The plasma frequency is Drude's, unscreened. All electrons are taken to have one mean free path λ, which isn't calculated. Correlations that make electrons heavier are left out."], "values": {"plasma_frequency_eV": 2.93, "rms_fermi_velocity_1e5_m_per_s": 5.86, "resistivity_times_mean_free_path_1e-16_ohm_m2": 35.0, "lowest_plasma_frequency_eV": 2.64, "highest_plasma_frequency_eV": 3.07, "resistivity_times_mean_free_path_along_best_axis_1e-16_ohm_m2": 33.0, "resistivity_times_mean_free_path_along_worst_axis_1e-16_ohm_m2": 40.0}, "structure": {"origin_choice": 2, "cell": {"a": 5.879, "c": 7.377}, "sites": [["La", "2c", 0.25, 0.25, 0.0267], ["Cu", "8j", 0.0263, 0.0263, 0.6822], ["As", "2c", 0.25, 0.25, 0.4643], ["P", "4f", 0.75, 0.25, 0.1549]], "relaxed_in": "r²SCAN", "starting_structure": "a calculated one, made by putting other elements into a structure from the Materials Project or the Crystallography Open Database and relaxing it with the learned potential PET-OMat"}, "ground_state": {"method": "r²SCAN", "program": "dft", "energy_above_hull_meV_per_atom": 39, "magnetic_order": "none"}, "notes_on_the_results": {"notes": ["The plasma frequency is 3.07 eV in the ab plane and 2.64 along c, with a root mean square of 2.93. On their own k-mesh, these sums have 0.15 states per eV and atom at the Fermi level.", "The resistivity times λ is 33.0 × 10⁻¹⁶ Ω m² in the ab plane and 40.0 along c, with a harmonic mean of 35.0."]}, "run_times": {"this_property": ["r²SCAN single point with band energies, 16 runs (16 atoms, 192 k-points): from 7 s (bands at 42 k-points) to 90 s (bands at 708 k-points) on 16 vCPUs, summing to 8.9 min.", "BoltzTraP2, band interpolation and Boltzmann transport, 5 runs (16 atoms): from 4 s (7 bands, 90 irreducible k-points) to 14 s (7 bands, 1,296 irreducible k-points) on 4 vCPUs (Intel Xeon), summing to 40 s.", "BoltzTraP2, band interpolation and Boltzmann transport (16 atoms, 7 bands, 3,536 irreducible k-points): 88 s on 32 vCPUs (AMD EPYC).", "Together these used 3.2 vCPU-hours."]}}